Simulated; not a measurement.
{"formula": "NaBr2Cl6", "space_group": "C2/c", "property": "effective masses", "method": {"name": "r²SCAN+rVV10 without spin–orbit coupling or phonons, as the bare bands' conductivity masses, averaged over each edge's carriers at 300 K", "program": "The DFT code and BoltzTraP2 26.3.1", "known_error": "Our tests don't cover masses that fail their checks, or that are from a gap under 0.1 eV."}, "notes": ["The remaining notes are on the crystal's structure and ground state.", "r²SCAN+rVV10 can choose the wrong magnetic order, or give one to a crystal that really has none."], "caution": "Some of these results are doubtful; see the notes after them.", "structure": {"cell": {"a": 10.45, "b": 14.124, "c": 7.548, "beta": 99.31}, "sites": [["Na", "4e", 0, 0.0724, 0.25], ["Br", "8f", 0.2187, 0.3227, 0.2299], ["Cl", "8f", 0.0885, 0.4818, 0.4756], ["Cl", "8f", 0.083, 0.2237, 0.0509], ["Cl", "8f", 0.1443, 0.058, 0.5883]], "relaxed_in": "r²SCAN+rVV10", "starting_structure": "a calculated one from the Alexandria database"}, "values": {"electron_mass_mₑ": null, "hole_mass_mₑ": null}, "ground_state": {"method": "r²SCAN+rVV10", "program": "dft", "energy_above_hull_meV_per_atom": 86, "magnetic_order": "ferromagnetic", "kind_of_order_is_decided_in_this_method": false}, "notes_on_the_results": {"notes": ["Carrier masses, by BoltzTraP2 on the DFT code's bands in r²SCAN+rVV10 without spin–orbit coupling, whose gap is 0.05 eV. They are averaged over the carriers in all of a band edge's valleys at 300 K, with one relaxation time. Below, k is in the reciprocal axes of the conventional cell. The figures in these notes are only a guide, and aren't given as values.", "Electrons, whose edge lies at a point near k = (0.58, 0, −0.23): 0.66 mₑ at 16° from [10−1], 1.35 along b and 25.6 at 3° from [101], with a harmonic mean of 1.30. Their density-of-states mass, that of one band with both spins which would hold as many carriers as all their valleys do, is 2.90 mₑ. At the edge's own wavevector, the next band of its spin lies 0.08 eV higher. Among the states within 0.1 eV of the edge, that vertical distance falls to zero. The other spin's edge lies about 2.34 eV higher.", "Holes, whose edge lies at the zone-boundary point k = (0, 1, 0): 0.83 mₑ at 18° from [10−1], 1.13 along b and 15.7 along [101], with a harmonic mean of 1.40. Their density-of-states mass, that of one band with both spins which would hold as many carriers as all their valleys do, is 1.80 mₑ. At the edge's own wavevector, the next band of its spin lies 0.26 eV lower. Among the states within 0.1 eV of the edge, that vertical distance falls to about 0.03 eV. The other spin's edge lies about 0.07 eV lower.", "With a gap under 0.1 eV the masses are unsure, since a slight error in the levels could close it, or change a light mass greatly.", "The remaining notes are on the crystal's structure and ground state.", "The magnetic order is undecided, since a rougher run with opposed spins, which are slight within the atomic spheres, ended near or below parallel spins and wasn't followed up.", "In r²SCAN+rVV10, a gap as narrow as this crystal's is often half the real one, or less."]}, "run_times": {"this_property": ["r²SCAN+rVV10 single point with band energies, 7 runs (18 atoms, 200 k-points, spin-polarised): from 16 s (bands at 1 k-point) to 1.9 min (bands at 320 k-points) on 16 vCPUs, summing to 4.9 min.", "BoltzTraP2, band interpolation and Boltzmann transport (18 atoms, 10 bands, 564 irreducible k-points): 25 s on 4 vCPUs (AMD EPYC).", "Together these used 80 vCPU-minutes."]}}